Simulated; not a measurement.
{"formula": "Cs3Na2I3Cl2", "space_group": "I4/mmm", "property": "refractive index and optical absorption", "method": {"name": "r²SCAN+rVV10 by independent particles, moved to HSE06's gap, without excitons, local fields, phonons or spin–orbit coupling", "program": "dft", "known_error": "In our tests on 54 crystals with direct gaps over 1.2 eV, it missed the refractive index measured below the gap by 3% on average, while Abbe numbers were about a quarter too high, and absorption near the edge was often only half the measured."}, "notes": ["If p, d or f levels of I form a band edge, spin–orbit coupling mixes them, which can shrink the spread between polarisations.", "The onsets rest on HSE06's gap, which is too narrow in such halides, and leave out excitons, which lower a real edge and so take back part of that error. In our tests on five, that gap lay from 1.5 eV under the measured edge of absorption to 0.3 above it.", "The remaining notes are on the crystal's structure and ground state.", "The gap of a halide in r²SCAN+rVV10 is typically 25 to 35% too narrow, by our tests.", "With spin–orbit coupling a gap in r²SCAN+rVV10 is usually too narrow, so it needn't be nearer the real one than the gap without."], "caution": "Some of these results are doubtful; see the notes after them.", "values": {"refractive_index_at_long_wavelengths": 1.69, "electronic_permittivity": 2.84, "refractive_index_at_589_nm": 1.72, "birefringence_at_long_wavelengths": 0.005, "birefringence_at_589_nm": 0.005, "abbe_number": 30, "onset_of_direct_absorption_at_1_per_μm_eV": 5.03, "onset_above_band_gap_eV": 0.29, "onset_of_direct_absorption_at_10_per_μm_eV": 5.65, "direct_absorption_at_589_nm_per_μm": 0, "efficiency_of_an_ideal_solar_cell_0.5_μm_thick_by_direct_absorption_percent": 0.0}, "structure": {"cell": {"a": 5.348, "c": 29.375}, "sites": [["Cs", "2a", 0, 0, 0], ["Cs", "4e", 0, 0, 0.3614], ["Na", "4e", 0, 0, 0.2284], ["I", "2b", 0, 0, 0.5], ["I", "4e", 0, 0, 0.1259], ["Cl", "4d", 0, 0.5, 0.25]], "relaxed_in": "r²SCAN+rVV10", "starting_structure": "a calculated one from the Alexandria database"}, "ground_state": {"method": "r²SCAN+rVV10", "program": "dft", "energy_above_hull_meV_per_atom": 70, "magnetic_order": "none"}, "notes_on_the_results": {"notes": ["Every transition is moved up by 0.49 eV, which makes the least direct gap 4.75 eV, as in HSE06. That is also its band gap.", "The transition across r²SCAN+rVV10's least direct gap, at Γ, is allowed: its Kane energy 2|p|²/m is 1.11 eV, as a mean over polarisations (1.7 across c and 0.00 along c). That is summed over the 2 transitions within about 0.03 eV of the lowest.", "Some polarisation reaches 1 per μm at 4.92 eV, and at 5.05 eV all of them do, a spread of 0.13 eV. By axis, it is first reached at 4.92 eV across c and 5.05 eV along c.", "Up to 12 eV, the mean ε₂, smoothed by 0.1 eV, has peaks of 3.5 at 6.8 eV, 4.1 at 8.1 eV and 2.0 at 11.2 eV.", "Spin–orbit coupling, which is left out, narrows the least direct gap by 0.35 eV, and may move the onsets by as much."]}, "run_times": {"this_property": ["HSE06 single point with band energies (10 atoms, 25 k-points, bands at 4 k-points): 18 s on 16 vCPUs (Intel Xeon).", "r²SCAN+rVV10 single point with independent-particle optics (10 atoms, 49 k-points, 125 bands, k·p interpolation between the k-points): 73 s on 4 vCPUs (Intel Xeon).", "r²SCAN+rVV10 single point with independent-particle optics (10 atoms, 49 k-points, 1 k-point for the optics, 32 empty bands): 50 s on 4 vCPUs (Intel Xeon).", "Together these used 13 vCPU-minutes."]}}